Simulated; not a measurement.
{"formula": "BaRhGa2", "space_group": "Cmcm", "property": "electric field gradients and quadrupole couplings", "method": {"name": "r²SCAN", "program": "dft", "known_error": "In our tests on 74 crystals, 83 quadrupole couplings of various elements lay typically 10% from the measured ones, and within 25% four times in five, though small ones can be far off."}, "notes": ["The gradients are for atoms at rest. Vzz is the tensor's principal value of largest size. A coupling is the size of eQVzz/h, for the isotope's tabulated quadrupole moment Q (Stone, IAEA, INDC(NDS)-0833, 2021)."], "caution": "Some of these results are doubtful; see the notes after them.", "structure": {"cell": {"a": 4.201, "b": 11.886, "c": 7.405}, "sites": [["Ba", "4c", 0, 0.0457, 0.25], ["Rh", "4c", 0, 0.7868, 0.25], ["Ga", "8f", 0, 0.314, 0.0573]], "relaxed_in": "r²SCAN", "starting_structure": "a guess, made by putting other elements into another crystal's structure, and relaxing or resizing it with learned potentials"}, "values": {"sites": {"Ba": {"Vzz_1e21_V_per_m2": -11.4, "asymmetry": 0.72, "isotope": "137Ba", "quadrupole_coupling_size_MHz": 64.9, "highest_NQR_line_MHz": 35.1}, "Rh": {"Vzz_1e21_V_per_m2": 8.36, "asymmetry": 0.16}, "Ga": {"Vzz_1e21_V_per_m2": 8.45, "asymmetry": 0.13, "Vzz_axis": "at 76° to its shortest bond (to Rh)", "isotope": "69Ga", "quadrupole_coupling_size_MHz": 34.9, "highest_NQR_line_MHz": 17.5}}}, "ground_state": {"method": "r²SCAN", "program": "dft", "energy_above_hull_meV_per_atom": 55, "magnetic_order": "none"}, "notes_on_the_results": {"notes": ["Among the atoms of Ga, Vzz lies along 2 different directions.", "By Löwdin's projections, Ga's p orbital along the axis of Vzz holds 0.65 electrons, and the two across it 0.72 each on average. These counts move charge from anions to cations, so they compare only between sites with like neighbours, and to about 0.03 electron. In our tests an imbalance of under 0.2 electron followed the gradient poorly.", "At Ba and Rh, a coarser mesh of k-points may change the gradient by up to a quarter, or by 0.04 × 10²¹ V/m² where it is small."]}, "run_times": {"this_property": ["r²SCAN single point with electric field gradients, 2 runs (8 atoms): 14 s (1,120 k-points) and 25 s (2,240 k-points) on 16 vCPUs (AMD EPYC).", "r²SCAN single point (8 atoms, 540 k-points): 44 s on 4 vCPUs (AMD EPYC).", "Together these used 13 vCPU-minutes."]}}